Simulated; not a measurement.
{"material": "amorphous Si₄₆Al₂₉Zr₂₅ oxide", "family": "silicate glasses and oxynitrides", "design": {"base": "Si", "second": "Al", "second_percent": 29, "third": "Zr", "third_percent": 25, "fourth": null, "fourth_percent": 0, "nitrogen": 0}, "nominal_atomic_percent": {"Al": 10.16, "O": 64.97, "Si": 16.11, "Zr": 8.76}, "method": "One cell of this glass, which learned potentials quenched from the melt and DFT then relaxed. One cell's values scatter about the glass's. Springs kept the hot anions from pairing. So fast a quench leaves more disorder than a real glass has, and the composition may really crystallise or unmix. VASP then calculated the cells in r²SCAN+rVV10 at one k-point, without spin. A cell counts as relaxed if no force is over 0.15 eV/Å. A learned potential proposes how the ions follow a strain or a field, and directions in which it slides are pinned. That can leave one cell's modulus a fifth too high. The moduli are Voigt's averages, an upper bound. Neighbours are counted within 1.32 times the cation's usual distance to its three nearest anions, and their means are over the cations. The mean bond length averages each kind of bond's median. The formation energy is from the elements' crystals and molecules, whose runs had their own cutoff and k-meshes, with no correction. The electrons' responses are plain r²SCAN's. The spectrum is of independent electrons on a finer mesh, with the empty bands raised by HSE06's shift. Tauc's line is fitted where α is 30,000 to 200,000 per cm, and no gap is given where it ends well below the cells' lowest transitions. The index is at 633 nm, from ε∞ in a finite field, with that spectrum's dispersion.", "check_against_measurements": {"summary": "Against measurements on dense films and bulk glasses of oxides and oxynitrides, this method's mean error, and its root-mean-square error in a change, were: density 1% low and 5% (45 cases); Young's modulus 18% low and 21% (29 cases); index 1% high and 3% (34 cases); dielectric constant κ 3% low and 37% (76 cases); Tauc gap 13% low and 23% (31 cases, and 1 with no value). Over amorphous materials of all sorts, they were 1% high and 2% for 50 bond lengths, and 1% high and 13% for 53 coordination numbers. No formation energy or thermal conductivity was compared.", "properties": {"density": {"bar": "met", "least_change_taken_as_resolved": "12%"}, "Young's modulus": {"bar": "missed, with an error in a change of 21% (23% among films), against a bar of 11% and 64% for predicting no change", "least_change_taken_as_resolved": "26%"}, "refractive index": {"bar": "missed, with an error in a change of 4.1% among films, against a bar of 3.5% and 19% for predicting no change", "least_change_taken_as_resolved": "7%"}, "dielectric constant κ": {"bar": "missed, with an error in a change of 37% (45% among films), against a bar of 15% and 90% for predicting no change", "least_change_taken_as_resolved": "57%"}, "Tauc gap": {"bar": "missed, with an error in a change of 23%, against a bar of 9% and 39% for predicting no change", "least_change_taken_as_resolved": "26%"}, "mean bond length": {"bar": "missed, with an error in a change of 2.7% among films, against a bar of 2% and 22% for predicting no change", "least_change_taken_as_resolved": "4%"}, "mean coordination number": {"bar": "missed, with an error in a change of 13% (15% among films), against a bar of 10% and 69% for predicting no change", "least_change_taken_as_resolved": "17%"}}}, "atoms_in_the_cell": {"Al": 10, "O": 65, "Si": 16, "Zr": 9}, "density_g_per_cm3": 3.291, "youngs_modulus_gpa": 89.051, "mean_coordination": 4.514, "mean_bond_length_angstrom": 1.824, "formation_energy_ev_per_atom": -3.171, "static_dielectric_constant": 8.364, "refractive_index": 1.712, "tauc_gap_ev": 5.529, "bulk_modulus_gpa": 75.369, "shear_modulus_gpa": 34.17, "electronic_dielectric_constant": 2.874, "hse06_gap_between_levels_at_gamma_ev": 5.438, "failures": [], "structure_from_the_learned_potential": {"cubic_cell_side_angstrom": 10.927, "positions_angstrom": {"Al": [[4.748, 0.147, 4.383], [5.948, 10.925, 1.484], [1.693, 1.371, 8.667], [5.958, 1.431, 9.514], [4.136, 6.18, 0.627], [2.002, 7.052, 9.641], [9.814, 6.971, 10.516], [9.148, 7.563, 2.339], [4.495, 7.979, 8.209], [3.136, 8.547, 3.091]], "O": [[7.282, 1.974, 8.508], [1.241, 0.957, 1.568], [0.359, 6.53, 9.705], [9.909, 8.949, 3.229], [3.114, 4.027, 8.309], [0.565, 2.568, 8.038], [4.003, 5.534, 6.304], [10.608, 3.216, 5.602], [9.767, 8.284, 0.835], [4.977, 4.214, 4.302], [7.446, 7.41, 2.658], [9.514, 0.221, 0.643], [10.449, 6.365, 2.924], [7.364, 4.516, 9.381], [9.943, 9.31, 6.148], [3.362, 4.749, 10.803], [9.166, 3.674, 7.856], [4.751, 8.238, 2.542], [9.272, 5.835, 0.853], [6.316, 3.613, 2.234], [2.15, 7.169, 3.298], [5.628, 0.449, 5.859], [1.884, 8.46, 8.456], [4.313, 0.031, 0.896], [0.341, 4.147, 1.495], [8.901, 4.286, 2.916], [8.343, 1.969, 2.056], [7.518, 2.683, 4.458], [2.055, 9.6, 2.083], [0.935, 9.343, 10.715], [1.112, 4.961, 4.21], [9.33, 1.297, 6.825], [5.415, 0.114, 8.567], [7.391, 10.234, 6.905], [0.408, 7.393, 5.204], [2.369, 10.738, 9.454], [6.143, 7.298, 8.319], [6.548, 4.987, 6.439], [9.249, 6.468, 7.103], [2.912, 7.427, 0.197], [5.949, 0.331, 3.178], [4.795, 9.103, 6.91], [2.313, 3.375, 5.821], [0.427, 10.674, 4.296], [3.441, 6.558, 8.584], [1.417, 5.834, 7.203], [2.875, 1.282, 7.348], [4.414, 5.531, 2.186], [2.235, 2.473, 10.205], [4.678, 8.835, 9.761], [3.498, 1.396, 4.721], [8.721, 10.86, 4.41], [3.437, 9.934, 4.147], [4.846, 2.681, 9.876], [10.423, 8.809, 8.635], [7.983, 9.904, 9.419], [8.312, 7.119, 9.627], [8.914, 2.556, 10.412], [6.854, 0.982, 0.207], [0.236, 0.143, 8.544], [6.619, 9.293, 1.06], [1.283, 2.463, 3.566], [5.803, 6.969, 0.499], [4.803, 2.967, 6.491], [3.647, 3.029, 2.203]], "Si": [[10.007, 4.993, 1.99], [3.391, 2.212, 6.181], [7.711, 3.176, 2.932], [5.155, 4.443, 5.871], [8.445, 1.424, 0.553], [5.746, 10.365, 7.172], [9.975, 9.849, 4.616], [0.958, 9.688, 9.091], [10.247, 2.694, 7.098], [4.811, 4.091, 2.712], [0.878, 6.522, 3.971], [3.494, 3.498, 9.785], [2.921, 5.397, 7.485], [6.142, 7.88, 1.845], [8.18, 3.179, 9.076], [1.072, 3.489, 4.81]], "Zr": [[6.82, 8.425, 9.98], [7.671, 1.063, 5.541], [9.214, 10.309, 7.934], [0.027, 7.33, 7.166], [2.004, 0.458, 3.465], [7.563, 5.883, 7.943], [1.845, 2.864, 1.356], [10.873, 9.939, 1.4], [3.2, 9.663, 0.014]]}}, "structure_relaxed_by_dft": {"cubic_cell_side_angstrom": 10.919, "positions_angstrom": {"Al": [[4.747, 0.15, 4.384], [5.945, 10.918, 1.481], [1.69, 1.37, 8.663], [5.955, 1.411, 9.523], [4.138, 6.174, 0.629], [2.001, 7.044, 9.642], [9.811, 6.99, 10.496], [9.143, 7.566, 2.33], [4.507, 7.952, 8.191], [3.135, 8.537, 3.093]], "O": [[7.267, 1.966, 8.503], [1.238, 0.947, 1.558], [0.363, 6.516, 9.702], [9.894, 8.95, 3.232], [3.122, 4.018, 8.299], [0.562, 2.572, 8.04], [4.01, 5.525, 6.299], [10.593, 3.226, 5.602], [9.748, 8.299, 0.825], [4.974, 4.194, 4.297], [7.443, 7.406, 2.661], [9.524, 0.225, 0.635], [10.444, 6.373, 2.918], [7.33, 4.515, 9.38], [9.937, 9.313, 6.155], [3.369, 4.752, 10.786], [9.149, 3.685, 7.862], [4.742, 8.236, 2.532], [9.264, 5.861, 0.85], [6.31, 3.587, 2.223], [2.151, 7.156, 3.277], [5.615, 0.449, 5.863], [1.864, 8.445, 8.444], [4.319, 0.035, 0.874], [0.331, 4.151, 1.492], [8.882, 4.303, 2.911], [8.359, 1.968, 2.062], [7.511, 2.698, 4.464], [2.062, 9.598, 2.09], [0.945, 9.322, 10.718], [1.106, 4.958, 4.199], [9.321, 1.309, 6.837], [5.409, 0.102, 8.567], [7.384, 10.223, 6.903], [0.419, 7.407, 5.193], [2.366, 10.728, 9.447], [6.155, 7.288, 8.299], [6.561, 4.971, 6.427], [9.267, 6.466, 7.085], [2.918, 7.424, 0.198], [5.939, 0.341, 3.172], [4.791, 9.082, 6.894], [2.307, 3.372, 5.817], [0.432, 10.665, 4.299], [3.435, 6.552, 8.575], [1.418, 5.825, 7.184], [2.866, 1.273, 7.339], [4.421, 5.517, 2.184], [2.23, 2.469, 10.195], [4.679, 8.814, 9.738], [3.498, 1.398, 4.716], [8.712, 10.875, 4.424], [3.443, 9.922, 4.152], [4.842, 2.663, 9.876], [10.395, 8.801, 8.657], [7.97, 9.911, 9.429], [8.307, 7.112, 9.608], [8.905, 2.558, 10.402], [6.857, 0.982, 0.213], [0.228, 0.145, 8.546], [6.616, 9.289, 1.06], [1.264, 2.451, 3.562], [5.799, 6.966, 0.498], [4.804, 2.958, 6.49], [3.637, 3.011, 2.206]], "Si": [[9.991, 5.004, 1.983], [3.388, 2.209, 6.176], [7.71, 3.174, 2.93], [5.162, 4.432, 5.864], [8.449, 1.422, 0.555], [5.738, 10.349, 7.167], [9.962, 9.854, 4.621], [0.947, 9.68, 9.095], [10.233, 2.704, 7.101], [4.809, 4.07, 2.706], [0.875, 6.521, 3.962], [3.494, 3.489, 9.779], [2.92, 5.387, 7.475], [6.141, 7.875, 1.848], [8.155, 3.181, 9.075], [1.064, 3.487, 4.803]], "Zr": [[6.816, 8.41, 9.972], [7.655, 1.086, 5.555], [9.199, 10.309, 7.942], [0.045, 7.338, 7.161], [2.012, 0.457, 3.462], [7.58, 5.869, 7.925], [1.833, 2.858, 1.358], [10.878, 9.936, 1.412], [3.207, 9.648, 0.006]]}}, "run_times": ["melt and quench on the learned potential PET-MAD-S 1.6 (with VASP's single points, to correct its pressure), 6 runs (97 to 100 atoms): 5,548 to 5,999 s each on 4 vCPUs (AMD EPYC).", "r²SCAN+rVV10 relaxation in VASP, 6 runs (97 to 100 atoms): 183 to 975 s each on 16 vCPUs (AMD EPYC, Intel Xeon).", "r²SCAN response to a field in VASP, 4 runs (97 to 100 atoms): 642 to 4,913 s each on 16 vCPUs (AMD EPYC, Intel Xeon).", "r²SCAN+rVV10 force constants in VASP, 4 runs (97 to 100 atoms): 463 to 1,897 s each on 16 vCPUs (AMD EPYC, Intel Xeon).", "r²SCAN+rVV10 elastic constants in VASP, 6 runs (97 to 100 atoms): 633 to 1,080 s each on 16 vCPUs (AMD EPYC, Intel Xeon).", "HSE06 levels in VASP, 4 runs (97 to 100 atoms): 118 to 260 s each on 16 vCPUs (AMD EPYC, Intel Xeon).", "r²SCAN optical spectrum in VASP, 4 runs (97 to 100 atoms): 550 to 1,197 s each on 16 vCPUs (AMD EPYC)."]}